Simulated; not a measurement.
{"formula": "Mn5Ga2Si", "space_group": "I4/mmm", "property": "phonon-limited electrical resistivity", "method": {"name": "Harmonic phonons and their coupling to each spin's electrons by linear response in PBEsol, without spin–orbit coupling, and then the Boltzmann equation with the spins held in the ground state's order, whose result our own script scales to the converged plasma energies", "program": "dft", "known_error": "It leaves out magnons and disorder of the spins, and in our tests it gave 0.24 to 0.79 times the measured resistivities of seven magnets that are ordered at 300 K, and Fe's current a polarisation of 21%, against 77% measured in a film (arXiv:2412.20531)."}, "notes": ["The mesh of phonons stands for a supercell 11 Å wide.", "The resistivity that is given without an axis is the inverse of the conductivity's mean over directions, any mean free path is a mean too, and each plasma energy a root mean square.", "Magnons and disorder of the spins are left out. They add to the resistivity and mix the two spins' currents, the more so the nearer the ordering temperature is, which isn't calculated here.", "A magnet's phonons are interpolated plainly, with no correction from the mesh for the Fermi surface, which can put λ a fifth or more off.", "These numbers are for spins that are held in order, which can itself make directions differ. If the real crystal orders only below 300 K, or not at all, then at 300 K its current isn't polarised, and any disordered moments may scatter more than the phonons do.", "It's in PBEsol since we don't run r²SCAN's linear response on magnets.", "The remaining notes are on the crystal's structure and ground state.", "r²SCAN can give a metal moments that are too large, or that the real one lacks, and can choose the wrong order.", "r²SCAN's large moments on Mn made several metals' volumes over 5% too large in our tests."], "caution": "Some of these results are doubtful; see the notes after them.", "values": {"resistivity_300K_microohm_cm": 25, "resistivity_by_axis_300K_microohm_cm": {"a": 26, "c": 23}, "current_weighted_mean_free_path_300K_nm": 8.5, "currents_spin_polarisation_towards_the_majority_percent": 37, "largest_size_of_that_polarisation_along_any_direction_percent": 72, "carriers_by_spin": {"majority": {"plasma_energy_eV": 2.4, "states_at_fermi_level_per_eV_per_atom": 0.17, "electron_phonon_coupling_lambda": 0.19, "transport_electron_phonon_coupling": 0.2}, "minority": {"plasma_energy_eV": 2.5, "states_at_fermi_level_per_eV_per_atom": 0.4, "electron_phonon_coupling_lambda": 0.44, "transport_electron_phonon_coupling": 0.47}}}, "structure": {"cell": {"a": 3.744, "c": 14.625}, "sites": [["Mn", "2a", 0, 0, 0], ["Mn", "8g", 0, 0.5, 0.1214], ["Ga", "4e", 0, 0, 0.2485], ["Si", "2b", 0, 0, 0.5]], "relaxed_in": "r²SCAN", "starting_structure": "a calculated one from the Alexandria database"}, "ground_state": {"method": "r²SCAN", "program": "dft", "energy_above_hull_meV_per_atom": 48, "magnetic_order": "ferrimagnetic", "kind_of_order_is_decided_in_this_method": false}, "notes_on_the_results": {"notes": ["The values aren't for the structure given, but for the one to which it relaxes again in PBEsol, where its volume is 6.9% smaller and its cell's proportions change by 5%. The moments within its atoms' spheres are 29% below the ground state's, and its net moment is 5.24 μB per formula unit, against the ground state's 6.71.", "The current is shared between the spins by Ziman's formula, as if only phonons scattered, and no collision flipped a spin. Its polarisation is then +37% in the mean over directions, and runs from +18% to +72% with the direction.", "Any mean free path isn't scaled to the converged plasma energies, and its convergence wasn't checked. With an eighth of the points on the mesh for the Fermi surface, the resistivity differs by up to 3%. For any spin that carries much of the current, the full mesh's density of states is within 3% of the converged one. The phonons' own mesh wasn't refined. The phonons were calculated directly at none of the wavevectors that would double the primitive cell, so an instability there could be missed.", "The remaining notes are on the crystal's structure and ground state.", "The magnetic order is undecided, since the lowest states are too close to rank with confidence."]}, "run_times": {"this_property": ["PBEsol single point, 2 runs (8 atoms, spin-polarised): 7 s (100 k-points) and 24 s (1,125 k-points) on 4 vCPUs (Intel Xeon).", "PBEsol relaxation (8 atoms, 400 k-points, spin-polarised, 6 steps): 25 s on 4 vCPUs (Intel Xeon).", "PBEsol DFPT electron–phonon coupling with its ground state and Boltzmann resistivity (8 atoms, 9×9×9 k-mesh, 3×3×3 q-mesh, 22×22×22 fine k- and q-mesh, spin-polarised): 2.2 h on 60 vCPUs (Intel Xeon).", "Together these used 132 vCPU-hours."]}}